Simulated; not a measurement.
{"formula": "NH4CrF4", "space_group": "P4_2/mbc", "property": "refractive index and optical absorption", "method": {"name": "r²SCAN+U+rVV10 by independent particles, moved to HSE06's gap, without excitons, local fields, phonons or spin–orbit coupling", "program": "dft", "known_error": "We have no test on magnets, and in our tests on 54 other crystals with direct gaps over 1.2 eV, it missed the refractive index measured below the gap by 3% on average."}, "notes": ["In a magnet one shift for all transitions is crude, and those within an ion's own shell, which colour many such crystals, are missing. Local fields would lower the index and the absorption most for light polarised perpendicular to its layers. In our tests on four layered semiconductors, that index less the one within the layers was 0.2 to 0.6 too high, so a large birefringence may be half the real one, and a small one many times too small or of the wrong sign.", "The onsets share the error of HSE06's gap. In our tests on 44 magnetic insulators of 3d metals, HSE06 missed the measured gap, mostly an edge of absorption, by 0.7 eV on average, and was usually too wide.", "The remaining notes are on the crystal's structure and ground state.", "In our tests on five chlorides and bromides, the gap in r²SCAN with a U was up to 1.5 eV too narrow. We have tested no fluoride, whose gap may be several eV too narrow.", "r²SCAN+U+rVV10 can choose the wrong magnetic order, or give one to a crystal that really has none."], "caution": "Some of these results are doubtful; see the notes after them.", "structure": {"cell": {"a": 5.187, "c": 12.849}, "sites": [["N", "4b", 0, 0, 0.25], ["H", "16i", 0.0017, 0.1634, 0.2045], ["Cr", "4c", 0, 0.5, 0], ["F", "8f", 0, 0.5, 0.1468], ["F", "8h", 0.1788, 0.179, 0]], "relaxed_in": "r²SCAN+U+rVV10 (U = 1 eV on Cr)", "starting_structure": "a guess, made by putting other elements into another crystal's structure, and relaxing or resizing it with learned potentials"}, "values": {"refractive_index_at_long_wavelengths": 1.52, "electronic_permittivity": 2.3, "refractive_index_at_589_nm": 1.53, "refractive_index_at_589_nm_by_polarisation": {"across c": 1.52, "along c": 1.54}, "birefringence_at_long_wavelengths": 0.019, "birefringence_at_589_nm": 0.02, "abbe_number": 69, "onset_of_direct_absorption_at_1_per_μm_eV": 5.89, "onset_above_band_gap_eV": 0.76, "onset_of_direct_absorption_at_10_per_μm_eV": 6.87, "direct_absorption_at_589_nm_per_μm": 0, "efficiency_of_an_ideal_solar_cell_0.5_μm_thick_by_direct_absorption_percent": 0.0}, "ground_state": {"method": "r²SCAN+U+rVV10", "program": "dft", "energy_above_hull_meV_per_atom": 0, "magnetic_order": "antiferromagnetic"}, "notes_on_the_results": {"notes": ["Every transition is moved up by 1.79 eV, which makes the least direct gap 5.13 eV, as in HSE06. That is also its band gap.", "The transition across r²SCAN+U+rVV10's least direct gap, at Γ, is forbidden or nearly so: its Kane energy 2|p|²/m is under 0.01 eV. The first transition at that point whose mean Kane energy is 1 eV or more lies 2.90 eV higher.", "Direct absorption that is under 1 per μm, but can still matter in a thick piece, begins at the least direct gap of 5.13 eV.", "Some polarisation reaches 1 per μm at 5.87 eV, but from 6.26 to 6.62 eV none does, and only at 7.69 eV do they all. By axis, it is first reached at 5.87 eV across c and 7.69 eV along c. In between, the strongest absorption falls back to 0.10 per μm, at 6.77 eV.", "Up to 12 eV, the mean ε₂, smoothed by 0.1 eV, has peaks of 0.64 at 7.0 eV, 1.3 at 8.5 eV, 2.5 at 9.4 eV and 3.3 at 10.5 eV.", "A weaker band lies below the main absorption, and the onset at 1 per μm may be either's."]}, "run_times": {"this_property": ["HSE06 single point with band energies (40 atoms, 16 k-points, bands at 3 k-points, spin-polarised): 56 s on 16 vCPUs (Intel Xeon).", "r²SCAN+U+rVV10 single point with independent-particle optics (40 atoms, 100 k-points, 50-point k-mesh for the optics, 212 bands, k·p interpolation between the k-points, spin-polarised): 1.8 min on 16 vCPUs (Intel Xeon).", "r²SCAN+U+rVV10 single point with independent-particle optics (40 atoms, 100 k-points, 1 k-point for the optics, 75 empty bands, spin-polarised): 65 s on 16 vCPUs (Intel Xeon).", "Together these used 61 vCPU-minutes."]}}